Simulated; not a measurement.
{"formula": "NdPt3B", "space_group": "P4mm", "property": "Seebeck coefficient against doping and temperature", "of": {"carriers": "electrons"}, "method": {"name": "Boltzmann equation at a constant relaxation time, on HSE06's bands without spin–orbit coupling, as our own script fitted them to its levels and r²SCAN's", "program": "Our DFT code and BoltzTraP2 26.3.1", "known_error": "In our tests on five undoped semimetals at 300 K, it had the wrong sign in two, and missed the measured coefficients by 8 to 79 μV/K, while it gave another, Fe₂VAl, a false gap of about 1 eV. In later tests with our DFT code on ScAs and WSi₂, whose bands overlap by over 1 eV, it had the right signs, and missed their small coefficients by up to 7 μV/K. Our only test on a doped crystal whose bands overlap by over 0.1 eV in r²SCAN was Cu₃SbSe₄, which is really a semiconductor, and there it missed measured coefficients by up to 370 μV/K. Those tests were with spin–orbit coupling."}, "notes": ["Each mass is that of one parabolic band with as many electrons and the same conductivity or Seebeck coefficient. Those are of the electrons alone, and count the undoped crystal's own among them.", "The values without an axis are for grains of all orientations side by side.", "While one sign of carrier conducts, the coefficient depends on how the relaxation time changes with energy, and not on its length. The second set of values has scattering in proportion to the density of states, which in doped crystals missed measurements by more, nearly always falling short, and sometimes had the wrong sign. Among undoped semimetals it had the measured sign in CoSi, NbP, NbAs, TaAs and ScAs, but on r²SCAN's bands not in Fe₂VAl.", "Doping only moves the Fermi level in the static crystal's bands, which is crude at 10²¹ per cm³. Phonon drag and polarons are left out, and whether the crystal can be so doped or so heated isn't calculated.", "The remaining notes are on the crystal's structure and ground state.", "Nd is calculated as trivalent, with its 4f electrons held in the core, so their moment and levels are left out. Its PAW file is pslibrary's, regenerated with an added f projector that was set by agreement with VASP.", "The ground state's values with spin–orbit coupling are our DFT code's without it, plus the changes that VASP finds in r²SCAN, since our DFT code can't add it with our PAW files that hold 4f electrons in the core."], "caution": "Some of these results are doubtful; see the notes after them.", "values": {"net_doping_per_cm3": [1e+18, 1e+19, 1e+20, 1e+21], "seebeck_coefficient_microvolt_per_K": {"300 K": [0, 0, 0, -2], "600 K": [1, 1, 0, -3], "900 K": [1, 1, 1, -4]}, "seebeck_coefficient_with_scattering_by_density_of_states_microvolt_per_K": {"300 K": [3, 3, 4, 9], "600 K": [4, 4, 5, 15], "900 K": [7, 7, 8, 18]}, "seebeck_coefficient_by_axis_microvolt_per_K": {"a": {"300 K": [1, 1, 1, 0], "600 K": [3, 3, 2, 0], "900 K": [5, 5, 5, 1]}, "c": {"300 K": [-1, -1, -2, -4], "600 K": [-3, -3, -4, -8], "900 K": [-5, -5, -6, -12]}}, "conductivity_over_relaxation_time_1e18_per_ohm_m_s": {"300 K": [350, 350, 350, 350], "600 K": [350, 350, 350, 350], "900 K": [350, 350, 350, 350]}, "conductivity_over_relaxation_time_by_axis_1e18_per_ohm_m_s": {"a": {"300 K": [330, 330, 330, 330], "600 K": [330, 330, 330, 330], "900 K": [330, 330, 330, 330]}, "c": {"300 K": [380, 380, 380, 400], "600 K": [380, 380, 380, 400], "900 K": [380, 380, 380, 400]}}, "undoped_seebeck_coefficient_microvolt_per_K": {"300 K": 0, "600 K": 1, "900 K": 1}, "undoped_seebeck_coefficient_with_scattering_by_density_of_states_microvolt_per_K": {"300 K": 3, "600 K": 4, "900 K": 7}, "undoped_seebeck_coefficient_by_axis_microvolt_per_K": {"a": {"300 K": 1, "600 K": 3, "900 K": 5}, "c": {"300 K": -1, "600 K": -3, "900 K": -5}}, "undoped_conductivity_over_relaxation_time_1e18_per_ohm_m_s": {"300 K": 350, "600 K": 350, "900 K": 350}, "undoped_conductivity_over_relaxation_time_by_axis_1e18_per_ohm_m_s": {"a": {"300 K": 330, "600 K": 330, "900 K": 330}, "c": {"300 K": 380, "600 K": 380, "900 K": 380}}, "undoped_carriers_of_each_sign_per_cm3": {"300 K": 2e+21, "600 K": 2.1e+21, "900 K": 2.1e+21}, "fermi_level_above_the_conduction_band_bottom_eV": {"300 K": [1.27, 1.27, 1.28, 1.41], "600 K": [1.27, 1.27, 1.28, 1.4], "900 K": [1.27, 1.27, 1.28, 1.4]}, "conductivity_mass_in_electron_masses": {"300 K": [0.31, 0.31, 0.31, 0.34], "600 K": [0.31, 0.31, 0.31, 0.34], "900 K": [0.31, 0.31, 0.32, 0.35]}, "seebeck_mass_in_electron_masses": {"300 K": [0.44, 0.44, 0.45, 0.52], "600 K": [0.44, 0.44, 0.44, 0.53], "900 K": [0.45, 0.45, 0.46, 0.54]}, "highest_power_factor_over_relaxation_time_1e10_W_per_m_K2_s": {"300 K": 0.12, "600 K": 0.28, "900 K": 0.46}, "doping_at_that_power_factor_per_cm3": {"300 K": 9e+20, "600 K": 1e+21, "900 K": 1e+21}, "seebeck_coefficient_at_that_power_factor_microvolt_per_K": {"300 K": -2, "600 K": -3, "900 K": -4}, "overlap_of_these_bands_eV": 2.59}, "structure": {"cell": {"a": 4.02, "c": 5.079}, "sites": [["Nd", "1a", 0, 0, 0], ["Pt", "1b", 0.5, 0.5, 0.1162], ["Pt", "2c", 0.5, 0, 0.5168], ["B", "1b", 0.5, 0.5, 0.704]], "relaxed_in": "r²SCAN", "starting_structure": "a measured one from the Crystallography Open Database"}, "ground_state": {"method": "r²SCAN", "program": "our DFT code", "energy_above_hull_meV_per_atom": 0, "magnetic_order_without_4f_moments": "none"}, "notes_on_the_results": {"notes": ["The bands are r²SCAN's, corrected by a fit to HSE06's own levels at 66 k-points. Near the edges the fit misses a point that is left out of it by about 2 meV, on average.", "The bands have an overlap of 2.59 eV, against an overlap of 2.20 eV in r²SCAN. A narrow gap or an overlap can change much with the method, and these results with it. The 4f electrons of Nd are held in the core. That leaves out their moments, which would scatter the carriers, and their levels, which may lie in the gap and trap them.", "Within 0.3 eV of their bottom, the conduction bands have minima at R (2 valleys). Valleys with a barrier of under 15 meV between them count as one.", "These bands leave out spin–orbit coupling, which our DFT code can't give with the PAW files that we made to hold 4f in the core. It would change the coefficient wherever it splits or moves a band's edge. In VASP's r²SCAN, the bands have an overlap of 2.08 eV with it, and an overlap of 2.20 eV without.", "BoltzTraP2 interpolated the bands from 822 k-points that symmetry leaves distinct, and misses further points in and around the overlap by about 6 meV.", "If the real crystal has a gap, even HSE06 may leave it too narrow or closed, since the structure was relaxed without one, which can move the bonds that set it.", "The undoped crystal's own electrons and holes change the coefficient by 10 μV/K or more up to 10²⁰ per cm³ at 300 K, up to 10²¹ at 600 K and up to 10²¹ at 900 K, and the second set's often at heavier doping and lower temperature too. Those values, of which some even have their sign reversed, hang on the overlap, and on giving electrons and holes the same relaxation time.", "The undoped values hang on the overlap, and the coefficient above all on the assumption that electrons and holes have the same relaxation time.", "The highest power factor is sought among the dopings of 10¹⁷ to 10²¹ per cm³ that give the coefficient the carriers' own sign, and leave the Fermi level within 0.5 eV of the overlap. At 600 and 900 K it is still rising at one of those limits. At 300, 600 and 900 K its coefficient is under 100 μV/K in size, so the carriers' own conduction of heat would leave a poor thermoelectric."]}, "run_times": {"this_property": ["Our DFT code, r²SCAN single point with band energies, 8 runs (5 atoms, 600 k-points): from 10 s (bands at 7 k-points) to 32 s (bands at 251 k-points) on 4 vCPUs (Intel Xeon), summing to 2.7 min.", "Gaussian-process model of a hybrid's correction to the bands, 3 runs: 1 to 2 s each on 4 vCPUs (AMD EPYC), summing to 5 s.", "Our DFT code, HSE06 single point with band energies, 2 runs (5 atoms, 100 k-points, light settings): 73 s (bands at 20 k-points) and 88 s (bands at 28 k-points) on 16 vCPUs (AMD EPYC).", "BoltzTraP2, band interpolation and Boltzmann transport (5 atoms, 11 bands, 822 irreducible k-points): 59 s on 4 vCPUs (AMD EPYC).", "BoltzTraP2, band interpolation and search for valleys (5 atoms, 11 bands, 822 irreducible k-points): 44 s on 4 vCPUs (AMD EPYC).", "Together these used 61 vCPU-minutes."]}}